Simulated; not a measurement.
{"formula": "ZnSe", "space_group": "F-43m", "property": "the optical frequencies, with the atoms that move in each", "method": {"name": "lattice dynamics at Γ, starting from the crystal as relaxed in r²SCANh", "program": "our DFT code", "run_in": "r²SCANh", "as_run": ["Our DFT code calculated the vibrations at Γ by perturbation theory in r²SCANh, for the relaxed crystal."], "in_general": "The harmonic frequencies at the zone centre of the primitive cell are calculated in the ground state's own method and magnetic order, for a metal or an insulator. They leave out the longitudinal shift, anharmonicity and the rest of the zone, so they can't show that a crystal is stable. Against 15 or more crystals' measurements, r²SCAN's and HSE06's highest frequency was typically 2 or 3% off, more if soft. Our DFT code gives the force constants, or VASP the forces on displaced atoms, from which our own scripts take them. The scripts impose the crystal's symmetry and the acoustic sum rule, and find the modes."}, "notes": ["Our DFT code calculated the vibrations at Γ by perturbation theory in r²SCANh, for the relaxed crystal."], "values": {"lowest_optical_vibration_at_Γ_in_cm⁻¹": 205, "highest_vibration_at_Γ_without_the_longitudinal_shift_in_cm⁻¹": 205}, "structure": {"cell": {"a": 5.666}, "sites": [["Zn", "4a", 0, 0, 0], ["Se", "4c", 0.25, 0.25, 0.25]], "relaxed_in": "r²SCANh", "starting_structure": "a measured one from the Crystallography Open Database"}, "notes_on_the_results": {"notes": ["Optical vibrations at Γ in cm⁻¹: 205 (×3). Its kinetic energy is 55% Zn and 45% Se. In a polar crystal these are the transverse frequencies.", "Each element's frequency in cm⁻¹, if one of its atoms moved in every primitive cell, all in step, with the other atoms held, as a root mean square over sites and directions: Zn 152 and Se 138. The root mean square of all the frequencies at Γ, with the three acoustic ones as zero, is 145 cm⁻¹."]}, "run_times": {"this_calculation": ["Our DFT code, r²SCANh DFPT Γ-point phonons with their ground state (2 atoms, 7×7×7 k-mesh): 39 s on 16 vCPUs (Intel Xeon)."]}}